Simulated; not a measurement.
{"formula": "Ba2SiAs3", "space_group": "Cmce", "property": "plasma frequency and Fermi velocity", "method": {"name": "r²SCAN+rVV10", "program": "The DFT code and BoltzTraP2 26.3.1", "known_error": "In our tests on 28 metals, its plasma frequencies missed the measured ones by 13% in the median and were mostly too high, most of all in the magnets Fe and FeSn, at 1.7 and 2.6 times the measured."}, "notes": ["BoltzTraP2 interpolated the bands from 411 irreducible k-points. The sums over the Fermi surface are at 300 K, without spin–orbit coupling. The plasma frequency is Drude's, unscreened. All electrons are taken to have one mean free path λ, which isn't calculated. Correlations that make electrons heavier are left out."], "structure": {"cell": {"a": 6.506, "b": 13.76, "c": 15.853}, "sites": [["Ba", "8f", 0, 0.0538, 0.1558], ["Ba", "8f", 0, 0.1431, 0.5622], ["Si", "8f", 0, 0.2446, 0.3474], ["As", "8e", 0.25, 0.3197, 0.25], ["As", "8f", 0, 0.0794, 0.3628], ["As", "8f", 0, 0.1484, 0.9605]], "relaxed_in": "r²SCAN+rVV10", "starting_structure": "a calculated one from the Alexandria database"}, "values": {"plasma_frequency_eV": 2.62, "rms_fermi_velocity_1e5_m_per_s": 4.81, "resistivity_times_mean_free_path_1e-16_ohm_m2": 39.1, "lowest_plasma_frequency_eV": 0.95, "highest_plasma_frequency_eV": 4.17, "resistivity_times_mean_free_path_along_best_axis_1e-16_ohm_m2": 17.6, "resistivity_times_mean_free_path_along_worst_axis_1e-16_ohm_m2": 152}, "ground_state": {"method": "r²SCAN+rVV10", "program": "dft", "energy_above_hull_meV_per_atom": 50, "magnetic_order": "none"}, "notes_on_the_results": {"notes": ["The plasma frequency is 4.17 eV along a, 1.52 along c and 0.95 along b, with a root mean square of 2.62. On their own k-mesh, these sums have 0.34 states per eV and atom at the Fermi level.", "The resistivity times λ is 17.6 × 10⁻¹⁶ Ω m² along a, 76.0 along c and 152 along b, with a harmonic mean of 39.1."]}, "run_times": {"this_property": ["r²SCAN+rVV10 single point with band energies, 7 runs (24 atoms, 80 k-points): from 27 s (bands at 32 k-points) to 94 s (bands at 411 k-points) on 16 vCPUs (AMD EPYC), summing to 8.1 min.", "BoltzTraP2, band interpolation and Boltzmann transport, 4 runs (24 atoms, 10 bands): from 3 s (78 irreducible k-points) to 5 s (411 irreducible k-points) on 4 vCPUs (AMD EPYC), summing to 15 s.", "Together these used 2.2 vCPU-hours."]}}